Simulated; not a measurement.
{"series": "Loss of OH2 from MF4(OH2) as a neutral molecule, in the gas", "what_changes": "the central atom, M", "about": "These values are gathered from the members' own records, and the series may have further members that aren't given here. A pair of members is compared in the methods that have both. The methods disagree on it if two put it in opposite orders, each by more than any stated margin, and it's otherwise too close to tell if one is within that margin. Signs are counted likewise. A percentage is null where the mean size is within the margin. Agreement between methods doesn't show that they're right.", "quantities": [{"quantity": "the reaction's enthalpy at 298 K, in kJ/mol", "methods_and_checks": ["Single points, in Gaussian bases, on PBE0-D3(BJ) structures, with shared vibrational and spin–orbit terms. CCSD(T) is in a triple-zeta basis, with MP2's correction to quadruple zeta. A member may never have been made. The check that follows covers only the members that are marked as within it. On 25 measured binding enthalpies of neutral ligands (mostly CO on transition metals, and amines and ethers on group 13), ωB97M-V is off by a mean of 13 kJ/mol (12%), and misses the marks that were set beforehand."], "members": [{"member": "TiF4(OH2)", "ωB97M-V": 47.3, "PBE0-D3(BJ)": 43.4, "r²SCAN-D4": 49.4, "ωB97M(2)": 46.9, "CCSD(T)": 50.0}, {"member": "ZrF4(OH2)", "ωB97M-V": 69.4, "PBE0-D3(BJ)": 63.5, "r²SCAN-D4": 68.6, "ωB97M(2)": 68.5, "CCSD(T)": 69.8}, {"member": "HfF4(OH2)", "ωB97M-V": 73.5, "PBE0-D3(BJ)": 67.1, "r²SCAN-D4": 72.6, "ωB97M(2)": 73.2, "CCSD(T)": 72.7}, {"member": "SiF4(OH2)", "note": "In the lowest form found, OH2 is only loosely held, over 1.3 times the sum of the covalent radii from the centre.", "ωB97M-V": 13.0, "PBE0-D3(BJ)": 10.8, "r²SCAN-D4": 14.3, "ωB97M(2)": 11.1, "CCSD(T)": 9.9}, {"member": "GeF4(OH2)", "ωB97M-V": 31.0, "PBE0-D3(BJ)": 27.3, "r²SCAN-D4": 34.6, "ωB97M(2)": 27.0, "CCSD(T)": 24.4}, {"member": "SnF4(OH2)", "ωB97M-V": 71.0, "PBE0-D3(BJ)": 66.9, "r²SCAN-D4": 75.6, "ωB97M(2)": 68.4, "CCSD(T)": 66.8}], "agreement": {"margin": 4.0, "all methods": {"on_each_member's_sign": {"agree": 6, "disagree": 0}, "on_each_pair's_order": {"agree": 12, "disagree": 0, "too_close_to_tell": 3}}, "PBE0-D3(BJ) against ωB97M-V": {"on_each_member's_sign": {"agree": 6, "disagree": 0}, "on_each_pair's_order": {"agree": 12, "disagree": 0, "too_close_to_tell": 3}, "mean_difference": -4.37, "mean_absolute_difference_as_percent_of_the_mean_size": 8.6, "mean_absolute_difference_in_changes_between_members_as_percent_of_their_mean_size": 6.3}, "r²SCAN-D4 against ωB97M-V": {"on_each_member's_sign": {"agree": 6, "disagree": 0}, "on_each_pair's_order": {"agree": 12, "disagree": 0, "too_close_to_tell": 3}, "mean_difference": 1.65, "mean_absolute_difference_as_percent_of_the_mean_size": 4.4, "mean_absolute_difference_in_changes_between_members_as_percent_of_their_mean_size": 9.3}, "ωB97M(2) against ωB97M-V": {"on_each_member's_sign": {"agree": 6, "disagree": 0}, "on_each_pair's_order": {"agree": 13, "disagree": 0, "too_close_to_tell": 2}, "mean_difference": -1.68, "mean_absolute_difference_as_percent_of_the_mean_size": 3.3, "mean_absolute_difference_in_changes_between_members_as_percent_of_their_mean_size": 5.9}, "CCSD(T) against ωB97M-V": {"on_each_member's_sign": {"agree": 6, "disagree": 0}, "on_each_pair's_order": {"agree": 12, "disagree": 0, "too_close_to_tell": 3}, "mean_difference": -1.93, "mean_absolute_difference_as_percent_of_the_mean_size": 5.8, "mean_absolute_difference_in_changes_between_members_as_percent_of_their_mean_size": 14.1}}}, {"quantity": "the length of the bond that breaks, in Å", "methods_and_checks": ["Relaxed in PBE0-D3(BJ), in the DFT code. On 33 measured gas-phase bond lengths, PBE0-D3(BJ) is off by a mean of 0.009 Å (0.5%), and passes the marks that were set beforehand."], "members": [{"member": "TiF4(OH2)", "PBE0-D3(BJ)": 2.295}, {"member": "ZrF4(OH2)", "PBE0-D3(BJ)": 2.394}, {"member": "HfF4(OH2)", "PBE0-D3(BJ)": 2.363}, {"member": "GeF4(OH2)", "PBE0-D3(BJ)": 2.259}, {"member": "SnF4(OH2)", "PBE0-D3(BJ)": 2.278}]}]}